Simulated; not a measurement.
{"formula": "MgHfRh4Zn2", "space_group": "P4/mmm", "property": "relaxed structure and formation energy", "method": {"name": "r²SCAN", "program": "dft", "known_error": "On alloys and other crystals with few anions or none in our tests, it missed measured formation enthalpies by 0.05 eV per atom and volumes by 1.5% on average. Its competing phases and elements may have used any of our builds. Put on one zero, their energies agreed within 0.13 meV per atom in nine of ten, but about one magnetic run in fifty ended in another state."}, "notes": ["A learned potential took the relaxation's first steps, and DFT finished it. No distortion of lower symmetry was looked for, except any that an order of spins or orbitals brings, so the crystal may be unstable against one.", "The values with spin–orbit coupling rest on a further run, with no atom moved. All the others leave it out.", "The hull is built from a list of measured and predicted phases of these elements, in the same method. Most of those were relaxed by a learned potential and then loosely by DFT, which in a few left the potential's cell as it was.", "In our tests the cohesive energies of 22 transition metals missed by 0.4 eV per atom on average, and a compound carries its elements' errors in proportion.", "The states at the Fermi level are averaged over about 0.1 eV.", "A label such as Zn1 counts that element's sites, in the structure's order.", "Our list of phases has no other structure of this formula, so none was compared."], "structure": {"cell": {"a": 4.344, "c": 6.15}, "sites": [["Mg", "1a", 0, 0, 0], ["Hf", "1d", 0.5, 0.5, 0.5], ["Rh", "4i", 0, 0.5, 0.2458], ["Zn", "1b", 0, 0, 0.5], ["Zn", "1c", 0.5, 0.5, 0]], "relaxed_in": "r²SCAN", "before_relaxation": {"source": "a calculated one from the Open Quantum Materials Database", "space_group": "P4/mmm", "cell": {"a": 4.385, "c": 6.204}, "sites": [["Mg", "1a", 0, 0, 0], ["Hf", "1d", 0.5, 0.5, 0.5], ["Rh", "4i", 0, 0.5, 0.2476], ["Zn", "1b", 0, 0, 0.5], ["Zn", "1c", 0.5, 0.5, 0]]}}, "values": {"formation_energy_eV_per_atom": -0.718, "energy_above_hull_meV_per_atom": 1, "cohesive_energy_eV_per_atom": 4.82, "band_gap_eV": 0.0, "states_at_fermi_level_per_eV_per_atom": 0.34, "unenhanced_sommerfeld_coefficient_mJ_per_K2_per_mol_of_atoms": 0.81, "density_g_per_cm3": 10.66, "volume_Å3_per_atom": 14.5, "magnetic_order": "none", "formation_energy_with_spin_orbit_eV_per_atom": -0.718, "band_gap_with_spin_orbit_eV": 0.0, "states_at_fermi_level_with_spin_orbit_per_eV_per_atom": 0.35, "dimensions_of_bonding": 3, "is_polar": false, "nearest_neighbours_Å": {"Mg–Rh": 2.65, "Rh–Zn": 2.65, "Hf–Rh": 2.68}, "neighbours": {"Mg": "8 Rh at 2.65 Å and 6 Zn (4 at 3.07 and 2 at 3.08 Å)", "Hf": "8 Rh at 2.68 Å and 6 Zn (4 at 3.07 and 2 at 3.08 Å)", "Rh": "2 Mg at 2.65 Å, 4 Zn (2 at 2.65 and 2 at 2.68 Å), 2 Hf at 2.68 Å and 6 Rh (1 at 3.02, 4 at 3.07 and 1 at 3.13 Å)", "Zn1": "8 Rh at 2.68 Å, 4 Hf at 3.07 Å and 2 Mg at 3.08 Å", "Zn2": "8 Rh at 2.65 Å, 4 Mg at 3.07 Å and 2 Hf at 3.08 Å"}, "lowest_mixture_of_other_formulas": [{"formula": "HfRh4Zn3", "space_group": "P4/mmm", "share_of_atoms": 0.667, "formation_energy_eV_per_atom": -0.709, "structure_is_from": "OQMD"}, {"formula": "Mg3HfRh4", "space_group": "P4/mmm", "share_of_atoms": 0.333, "formation_energy_eV_per_atom": -0.738, "structure_is_from": "OQMD"}], "energy_above_that_mixture_meV_per_atom": 1}, "notes_on_the_results": {"notes": ["The formation energy is relative to hcp Mg, hcp Hf, fcc Rh and hcp Zn.", "No lower state came from starting with parallel spins."]}, "run_times": {"relaxation_and_ground_state": ["The learned potential PET-MAD, first guess at the structure, which DFT may not use (8 atoms): 11 s on 4 vCPUs (AMD EPYC).", "r²SCAN single point, 5 runs (8 atoms): from 8 s (256 k-points, light settings) to 14 s (768 k-points) on 4 vCPUs (AMD EPYC), summing to 52 s.", "r²SCAN relaxation (8 atoms, 360 k-points, 5 steps): 15 s on 4 vCPUs (AMD EPYC).", "r²SCAN single point with band energies (8 atoms, 392 k-points, bands at 186 k-points): 15 s on 4 vCPUs (AMD EPYC).", "r²SCAN single point with density of states (8 atoms, 245 k-points, 1,960-point k-mesh for the density of states): 12 s on 4 vCPUs (AMD EPYC).", "r²SCAN+SOC single point with density of states (8 atoms, 245 k-points, 1,960-point k-mesh for the density of states): 22 s on 16 vCPUs (AMD EPYC).", "Together these used 13 vCPU-minutes."]}}